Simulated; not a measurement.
{"formula": "Ba2SbI", "space_group": "R-3m", "property": "Mössbauer parameters", "of": {"nucleus": "121Sb"}, "method": {"name": "r²SCAN+rVV10", "program": "dft", "known_error": "In our tests its isomer shifts missed 16 measured ones by 0.5 mm/s on average, and its quadrupole couplings missed 83 measured ones of various elements, three of them Sb's, by 10% in the median."}, "notes": ["The parameters are for atoms at rest. Velocities are for the γ ray of 37.13 keV. The coupling is eQVzz, for the ground level's tabulated quadrupole moment Q of −543 mb (Stone, IAEA, INDC(NDS)-0833, 2021).", "The isomer shift is against InSb, from the density at the nucleus by a straight line that is fitted to the measured shifts of 16 sites. In our tests that line put InSb itself at +0.47 mm/s, and not at zero. How well it ranks similar crystals hasn't been tested.", "Spin–orbit coupling is left out, which can move the gradients at and beside Sb and I. In our tests it moved some heavy elements' by next to nothing, and Bi's in Bi₂Se₃ by over half.", "The remaining notes are on the crystal's structure and ground state.", "Without spin–orbit coupling, a narrow gap in r²SCAN+rVV10 of a compound of Sb, Te, Hg or Tl can be too wide as well as too narrow.", "With spin–orbit coupling a gap in r²SCAN+rVV10 is usually too narrow, so it needn't be nearer the real one than the gap without."], "structure": {"cell": {"a": 5.051, "c": 24.539}, "sites": [["Ba", "6c", 0, 0, 0.2603], ["Sb", "3a", 0, 0, 0], ["I", "3b", 0, 0, 0.5]], "relaxed_in": "r²SCAN+rVV10", "starting_structure": "a calculated one, made by putting other elements into a structure from the Materials Project or the Crystallography Open Database and relaxing it with the learned potential PET-OMat"}, "values": {"sites": {"Sb": {"isomer_shift_mm_per_s": 1.16, "quadrupole_coupling_mm_per_s": -2.14, "Vzz_1e21_V_per_m2": 4.88, "asymmetry": 0, "Vzz_axis": "along c"}}}, "ground_state": {"method": "r²SCAN+rVV10", "program": "dft", "energy_above_hull_meV_per_atom": 0, "magnetic_order": "none"}, "notes_on_the_results": {"notes": ["By Löwdin's projections, Sb's valence shell holds 1.52 s and 4.07 p electrons, of which the p orbital along the axis of Vzz holds 1.37 electrons, and the two across it 1.35 each on average. These counts move charge from anions to cations, so they compare only between sites with like neighbours, and to about 0.03 electron. In our tests an imbalance of under 0.2 electron followed the gradient poorly. In a few test crystals an s electron was worth about −19 mm/s of shift, and a p electron +1."]}, "run_times": {"this_property": ["r²SCAN+rVV10 single point with electric field gradients (4 atoms, 242 k-points): 19 s on 4 vCPUs (Intel Xeon).", "r²SCAN+rVV10 single point (4 atoms, 242 k-points): 11 s on 4 vCPUs (AMD EPYC).", "Together these used 2.0 vCPU-minutes."]}}